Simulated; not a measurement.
{"formula": "NaFeVS3", "space_group": "P2_1/m", "property": "effective masses", "method": {"name": "r²SCAN without spin–orbit coupling or phonons, as the bare bands' conductivity masses, averaged over each edge's carriers at 300 K", "program": "The DFT code and BoltzTraP2 26.3.1"}, "notes": ["A carrier's mass is the harmonic mean over directions.", "The distance to the next band is the least at one k-point, among the states within 0.1 eV of the edge.", "The moments are held in their order, which a real crystal may have lost at 300 K. Another order, even of nearly the same energy, can halve or double a heavy mass.", "Values are capped at 50 mₑ. A heavier mass is only rough, and the interpolation's noise can make it far too light.", "The remaining notes are on the crystal's structure and ground state.", "r²SCAN's large moments can open a gap in a chalcogenide or pnictide of Fe, Co or Ni that is really a metal, as FeSe is, though a real gap may also be over twice as wide.", "r²SCAN can choose the wrong magnetic order, or give one to a crystal that really has none."], "caution": "Some of these results are doubtful; see the notes after them.", "structure": {"cell": {"a": 7.518, "b": 3.612, "c": 9.421, "beta": 113.16}, "sites": [["Na", "2e", 0.2755, 0.25, 0.3046], ["Fe", "2e", 0.415, 0.25, 0.8787], ["V", "2e", 0.8063, 0.25, 0.3422], ["S", "2e", 0.4092, 0.25, 0.6436], ["S", "2e", 0.7316, 0.25, 0.0568], ["S", "2e", 0.9587, 0.25, 0.6275]], "relaxed_in": "r²SCAN", "starting_structure": "a calculated one from the Alexandria database"}, "values": {"electron_mass_mₑ": 5.0, "electron_masses_by_direction_mₑ": {"along b": 2.4, "at 2° from [101]": 6.1, "at 16° from [10−1]": 45}, "electron_density_of_states_mass_mₑ": 7.5, "effective_density_of_conduction_states_at_300_K_per_cm3": 5.1e+20, "distance_to_the_next_conduction_band_of_its_spin_eV": 0.01, "hole_mass_mₑ": 2.3, "hole_masses_by_direction_mₑ": {"along b": 1.1, "along a": 2.4, "normal to the ab plane": "over 50"}, "hole_density_of_states_mass_mₑ": 3.7, "effective_density_of_valence_states_at_300_K_per_cm3": 1.8e+20, "distance_to_the_next_valence_band_of_its_spin_eV": 0.1}, "ground_state": {"method": "r²SCAN", "program": "dft", "energy_above_hull_meV_per_atom": 22, "magnetic_order": "antiferromagnetic"}, "notes_on_the_results": {"notes": ["Holes: 1.13 mₑ along b, 2.39 along a and 270 normal to the ab plane, with a harmonic mean of 2.29. Their density-of-states mass, with all bands and valleys, is 3.68 mₑ. At the edge's own wavevector, the next band of its spin lies 0.19 eV lower. Among the states within 0.1 eV of the edge, that vertical distance falls to about 0.10 eV.", "The gap of these bands, 0.33 eV, is well under HSE06's, 1.37, but HSE06 can overstate the gaps of such compounds, so either may be the nearer.", "The real crystal may be a metal, without these band edges.", "The magnetic cell is twice as large as the crystal's primitive cell. That folds the bands, so the next band can be the same one, brought from another wavevector.", "The remaining notes are on the crystal's structure and ground state.", "The crystal's relaxation moved far from the starting structure."], "on_the_method": {"known_error": "We have no test on magnets or on bands as narrow as its electrons', whose masses depend strongly on the functional, and whose real carriers often hop as small polarons."}}, "run_times": {"this_property": ["r²SCAN single point with band energies, 7 runs (24 atoms, 96 k-points, spin-polarised): from 16 s (bands at 2 k-points) to 3.2 min (bands at 271 k-points) on 16 vCPUs (Intel Xeon), summing to 10 min.", "BoltzTraP2, band interpolation and Boltzmann transport (24 atoms, 16 bands, 670 irreducible k-points): 22 s on 4 vCPUs (Intel Xeon).", "Together these used 2.8 vCPU-hours."]}}